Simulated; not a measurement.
{"formula": "La7Rh5", "space_group": "C2/m", "property": "plasma frequency and Fermi velocity", "method": {"name": "r²SCAN", "program": "The DFT code and BoltzTraP2 26.3.1", "known_error": "In our tests on 28 metals, its plasma frequencies missed the measured ones by 13% in the median and were mostly too high, most of all in the magnets Fe and FeSn, at 1.7 and 2.6 times the measured."}, "notes": ["BoltzTraP2 interpolated the bands from 4424 irreducible k-points. The sums over the Fermi surface are at 300 K, without spin–orbit coupling. The plasma frequency is Drude's, unscreened. All electrons are taken to have one mean free path λ, which isn't calculated. Correlations that make electrons heavier are left out."], "values": {"plasma_frequency_eV": 2.78, "rms_fermi_velocity_1e5_m_per_s": 3.7, "resistivity_times_mean_free_path_1e-16_ohm_m2": 25.2, "lowest_plasma_frequency_eV": 2.63, "highest_plasma_frequency_eV": 3.05, "resistivity_times_mean_free_path_along_best_axis_1e-16_ohm_m2": 20.5, "resistivity_times_mean_free_path_along_worst_axis_1e-16_ohm_m2": 28.5}, "structure": {"cell": {"a": 13.669, "b": 4.06, "c": 12.455, "beta": 105.9}, "sites": [["La", "2a", 0, 0, 0], ["La", "4i", 0.1552, 0, 0.5525], ["La", "4i", 0.2385, 0, 0.86], ["La", "4i", 0.4578, 0, 0.7148], ["Rh", "2d", 0, 0.5, 0.5], ["Rh", "4i", 0.1934, 0, 0.3121], ["Rh", "4i", 0.386, 0, 0.074]], "relaxed_in": "r²SCAN", "starting_structure": "a calculated one from the Alexandria database"}, "ground_state": {"method": "r²SCAN", "program": "dft", "energy_above_hull_meV_per_atom": 20, "magnetic_order": "none"}, "notes_on_the_results": {"notes": ["The plasma frequency is 3.05 eV at 18° from the normal to the bc plane and 2.63 across that direction, with a root mean square of 2.78. On their own k-mesh, these sums have 0.60 states per eV and atom at the Fermi level.", "The resistivity times λ is 20.5 × 10⁻¹⁶ Ω m² at 9° from [101], 28.3 at 15° from [10−1] and 28.5 along b, with a harmonic mean of 25.2."]}, "run_times": {"this_property": ["r²SCAN single point with band energies, 14 runs (12 atoms, 150 k-points): from 14 s (bands at 64 k-points) to 90 s (bands at 885 k-points) on 16 vCPUs, summing to 13 min.", "BoltzTraP2, band interpolation and Boltzmann transport, 4 runs (12 atoms, 7 bands): from 2 s (64 irreducible k-points) to 9 s (1,487 irreducible k-points) on 4 vCPUs (AMD EPYC), summing to 17 s.", "BoltzTraP2, band interpolation and Boltzmann transport (12 atoms, 7 bands, 4,424 irreducible k-points): 54 s on 32 vCPUs (AMD EPYC).", "Together these used 4.0 vCPU-hours."]}}